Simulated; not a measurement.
{"formula": "USc2NbC4", "space_group": "P2/m", "property": "relaxed structure and formation energy", "method": {"name": "r²SCAN", "program": "dft", "known_error": "On compounds of Pa to Cm in our tests, with or without rVV10, it missed over 50 measured formation enthalpies by 0.07 to 0.08 eV per atom and 147 volumes by 2.2% on average. Its competing phases and elements may have used any of our builds. Put on one zero, their energies agreed within 0.13 meV per atom in nine of ten, but about one magnetic run in fifty ended in another state."}, "notes": ["A learned potential took the relaxation's first steps, and DFT finished it. No distortion of lower symmetry was looked for, except any that an order of spins or orbitals brings, so the crystal may be unstable against one.", "The values with spin–orbit coupling rest on a further run, with no atom moved. All the others leave it out. With Pa to Cm we haven't tested the coupling's effect on the formation energy against measurement, and it can differ much between functionals and between programs.", "The hull is built from a list of measured and predicted phases of these elements, in the same method. Most of those were relaxed by a learned potential and then loosely by DFT, which in a few left the potential's cell as it was.", "In our tests the cohesive energies of 22 transition metals missed by 0.4 eV per atom on average, and a compound carries its elements' errors in proportion.", "In our tests the cohesive energies of Th to Cm missed by up to 1 eV per atom.", "The states at the Fermi level are averaged over about 0.1 eV.", "A label such as Sc1 counts that element's sites, in the structure's order.", "Our list of phases has no other structure of this formula, so none was compared.", "In our tests against measurement, r²SCAN bound uranium's carbides too weakly, by 0.05 to 0.3 eV per atom, and most where they have least carbon.", "Uranium has no stable isotope, so this crystal is radioactive.", "DFT can miss strong correlation in the 5f bands of uranium, so the real states at the Fermi level may be quite different."], "values": {"formation_energy_eV_per_atom": -0.623, "energy_above_hull_meV_per_atom": 7, "cohesive_energy_eV_per_atom": 6.92, "band_gap_eV": 0.0, "states_at_fermi_level_per_eV_per_atom": 0.46, "unenhanced_sommerfeld_coefficient_mJ_per_K2_per_mol_of_atoms": 1.09, "density_g_per_cm3": 7.52, "volume_Å3_per_atom": 12.95, "magnetic_order": "none", "formation_energy_with_spin_orbit_eV_per_atom": -0.654, "band_gap_with_spin_orbit_eV": 0.0, "states_at_fermi_level_with_spin_orbit_per_eV_per_atom": 0.51, "dimensions_of_bonding": 3, "is_polar": false, "nearest_neighbours_Å": {"Nb–C": 2.25, "U–C": 2.3, "Sc–C": 2.38}, "neighbours": {"U": "6 C (2 at 2.30 and 4 at 2.33 Å), 6 Sc (4 at 3.30 and 2 at 3.33 Å), 2 U at 3.33 Å and 4 Nb at 3.34 Å [UC₆ octahedron, angles 85 to 95°]", "Sc1": "6 C (4 at 2.41 and 2 at 2.44 Å), 4 U at 3.30 Å, 2 Nb at 3.33 Å and 6 Sc (2 at 3.33 and 4 at 3.34 Å) [ScC₆ octahedron]", "Sc2": "6 C (4 at 2.38 and 2 at 2.39 Å), 4 Nb at 3.30 Å, 2 U at 3.33 Å and 6 Sc (2 at 3.33 and 4 at 3.34 Å) [ScC₆ octahedron]", "Nb": "6 C (2 at 2.25 and 4 at 2.30 Å), 6 Sc (4 at 3.30 and 2 at 3.33 Å), 2 Nb at 3.33 Å and 4 U at 3.34 Å [NbC₆ octahedron]", "C1": "1 U at 2.30 Å, 2 Nb at 2.30 Å and 3 Sc (1 at 2.39 and 2 at 2.41 Å)", "C2": "1 Nb at 2.25 Å, 2 U at 2.33 Å and 3 Sc (2 at 2.38 and 1 at 2.44 Å)"}, "lowest_mixture_of_other_formulas": [{"formula": "USc2C3", "space_group": "Immm", "share_of_atoms": 0.5, "formation_energy_eV_per_atom": -0.578, "structure_is_from": "Alexandria"}, {"formula": "ScNbC2", "space_group": "R-3m", "share_of_atoms": 0.333, "formation_energy_eV_per_atom": -0.748, "structure_is_from": "OQMD"}, {"formula": "UNbC2", "space_group": "R-3m", "share_of_atoms": 0.167, "formation_energy_eV_per_atom": -0.548, "structure_is_from": "the Materials Project"}], "energy_above_that_mixture_meV_per_atom": 7}, "structure": {"cell": {"a": 5.69, "b": 3.327, "c": 5.794, "beta": 109.22}, "sites": [["U", "1a", 0, 0, 0], ["Sc", "1e", 0.5, 0.5, 0], ["Sc", "1g", 0.5, 0, 0.5], ["Nb", "1f", 0, 0.5, 0.5], ["C", "2m", 0.2331, 0, 0.7432], ["C", "2n", 0.2342, 0.5, 0.2548]], "relaxed_in": "r²SCAN", "before_relaxation": {"source": "a calculated one from the Alexandria database", "space_group": "P2/m", "cell": {"a": 5.705, "b": 3.333, "c": 5.807, "beta": 109.23}, "sites": [["U", "1a", 0, 0, 0], ["Sc", "1e", 0.5, 0.5, 0], ["Sc", "1g", 0.5, 0, 0.5], ["Nb", "1f", 0, 0.5, 0.5], ["C", "2m", 0.2344, 0, 0.7439], ["C", "2n", 0.2347, 0.5, 0.2538]]}}, "notes_on_the_results": {"notes": ["Through its 6 C, U shares edges with 2 U, 6 Sc and 4 Nb, and corners with 6 Sc. Through its 6 C, Sc1 shares edges with 4 U, 6 Sc and 2 Nb, and corners with 6 Nb. Through its 6 C, Sc2 shares edges with 2 U, 6 Sc and 4 Nb, and corners with 6 U. Through its 6 C, Nb shares edges with 4 U, 6 Sc and 2 Nb, and corners with 6 Sc.", "The formation energy is relative to α-U, hcp Sc (ferromagnetic in r²SCAN, unlike the real metal; the moments lower that metal by about 40 meV per Sc atom), bcc Nb and graphite.", "No lower state came from starting with parallel or opposed spins."]}, "run_times": {"relaxation_and_ground_state": ["The learned potential PET-OMat, first guess at the structure, which DFT may not use (8 atoms): 15 s on 4 vCPUs (AMD EPYC).", "r²SCAN single point, 4 runs (8 atoms): from 11 s (96 k-points, spin-polarised) to 17 s (432 k-points, light settings) on 4 vCPUs (Intel Xeon), summing to 56 s.", "r²SCAN single point, 9 runs: from 8 s (8 atoms, 420 k-points, spin-polarised, light settings) to 22 s (16 atoms, 6×6×6 k-mesh, spin-polarised, light settings) on 16 vCPUs, summing to 2.6 min.", "r²SCAN relaxation (8 atoms, 384 k-points, 7 steps): 41 s on 16 vCPUs (Intel Xeon).", "r²SCAN single point with band energies (8 atoms, 420 k-points, bands at 540 k-points): 8 s on 16 vCPUs (Intel Xeon).", "r²SCAN single point with density of states (8 atoms, 180 k-points, 1,440-point k-mesh for the density of states): 8 s on 16 vCPUs (Intel Xeon).", "r²SCAN+SOC single point with density of states (8 atoms, 180 k-points, 1,440-point k-mesh for the density of states): 29 s on 16 vCPUs (Intel Xeon).", "Together these used 69 vCPU-minutes."]}}